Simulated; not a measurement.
{"series": "Exchange of NMe2 in M(NMe2)3 with NH3, in the gas", "what_changes": "the central atom, M", "about": "These values are gathered from the members' own records, and the series may have further members that aren't given here. A pair of members is compared in the methods that have both. The methods disagree on it if two put it in opposite orders, each by more than any stated margin, and it's otherwise too close to tell if one is within that margin. Signs are counted likewise. A percentage is null where the mean size is within the margin. Agreement between methods doesn't show that they're right.", "quantities": [{"quantity": "the reaction's enthalpy at 298 K, in kJ/mol", "methods_and_checks": ["Single points, in Gaussian bases, on PBE0-D3(BJ) structures, with shared vibrational and spin–orbit terms. CCSD(T) is in a triple-zeta basis, with MP2's correction to quadruple zeta. A member may never have been made. The check that follows covers only the members that are marked as within it. On 30 measured exchange enthalpies (nearly all the mean, per ligand, of replacing all of a centre's halides, methyls or hydrides with HF or water), ωB97M-V is off by a mean of 5 kJ/mol (11%), and passes the marks that were set beforehand."], "members": [{"member": "Sc(NMe2)3", "ωB97M-V": -4.1, "PBE0-D3(BJ)": -0.6, "r²SCAN-D4": -0.6, "ωB97M(2)": -1.8, "CCSD(T)": 1.4}, {"member": "Y(NMe2)3", "ωB97M-V": -5.2, "PBE0-D3(BJ)": -1.8, "r²SCAN-D4": -1.9, "ωB97M(2)": -2.9, "CCSD(T)": -0.6}, {"member": "La(NMe2)3", "ωB97M-V": 0.3, "PBE0-D3(BJ)": 4.6, "r²SCAN-D4": 4.4, "ωB97M(2)": 2.7, "CCSD(T)": 4.7}, {"member": "Al(NMe2)3", "ωB97M-V": -2.2, "PBE0-D3(BJ)": -1.6, "r²SCAN-D4": -1.7, "ωB97M(2)": -1.7, "CCSD(T)": -1.2}, {"member": "Ga(NMe2)3", "ωB97M-V": -0.9, "PBE0-D3(BJ)": -1.0, "r²SCAN-D4": 0.2, "ωB97M(2)": -0.1, "CCSD(T)": 0.9}, {"member": "In(NMe2)3", "ωB97M-V": -6.3, "PBE0-D3(BJ)": -5.6, "r²SCAN-D4": -4.3, "ωB97M(2)": -5.0, "CCSD(T)": -3.6}, {"member": "P(NMe2)3", "ωB97M-V": 12.0, "PBE0-D3(BJ)": 9.5, "r²SCAN-D4": 10.0, "ωB97M(2)": 13.0, "CCSD(T)": 13.3}, {"member": "As(NMe2)3", "ωB97M-V": 10.1, "PBE0-D3(BJ)": 8.2, "r²SCAN-D4": 8.7, "ωB97M(2)": 11.4, "CCSD(T)": 12.2}, {"member": "Sb(NMe2)3", "ωB97M-V": 6.5, "PBE0-D3(BJ)": 5.9, "r²SCAN-D4": 5.8, "ωB97M(2)": 7.7, "CCSD(T)": 8.4}, {"member": "Bi(NMe2)3", "ωB97M-V": 3.6, "PBE0-D3(BJ)": 4.3, "r²SCAN-D4": 3.4, "ωB97M(2)": 5.6, "CCSD(T)": 5.8}], "agreement": {"margin": 4.0, "all methods": {"on_each_member's_sign": {"agree": 3, "disagree": 0, "too_close_to_tell": 7}, "on_each_pair's_order": {"agree": 23, "disagree": 0, "too_close_to_tell": 22}}, "PBE0-D3(BJ) against ωB97M-V": {"on_each_member's_sign": {"agree": 4, "disagree": 0, "too_close_to_tell": 6}, "on_each_pair's_order": {"agree": 26, "disagree": 0, "too_close_to_tell": 19}, "mean_difference": 0.81, "mean_absolute_difference_as_percent_of_the_mean_size": 35.7, "mean_absolute_difference_in_changes_between_members_as_percent_of_their_mean_size": 35.4}, "r²SCAN-D4 against ωB97M-V": {"on_each_member's_sign": {"agree": 4, "disagree": 0, "too_close_to_tell": 6}, "on_each_pair's_order": {"agree": 27, "disagree": 0, "too_close_to_tell": 18}, "mean_difference": 1.02, "mean_absolute_difference_as_percent_of_the_mean_size": 36.7, "mean_absolute_difference_in_changes_between_members_as_percent_of_their_mean_size": 33.9}, "ωB97M(2) against ωB97M-V": {"on_each_member's_sign": {"agree": 4, "disagree": 0, "too_close_to_tell": 6}, "on_each_pair's_order": {"agree": 30, "disagree": 0, "too_close_to_tell": 15}, "mean_difference": 1.51, "mean_absolute_difference_as_percent_of_the_mean_size": 29.5, "mean_absolute_difference_in_changes_between_members_as_percent_of_their_mean_size": 10.6}, "CCSD(T) against ωB97M-V": {"on_each_member's_sign": {"agree": 3, "disagree": 0, "too_close_to_tell": 7}, "on_each_pair's_order": {"agree": 28, "disagree": 0, "too_close_to_tell": 17}, "mean_difference": 2.75, "mean_absolute_difference_as_percent_of_the_mean_size": 53.7, "mean_absolute_difference_in_changes_between_members_as_percent_of_their_mean_size": 23.0}}}, {"quantity": "the saddle point's enthalpy over the separate reactants at 298 K, in kJ/mol", "methods_and_checks": ["Single points, in Gaussian bases, on PBE0-D3(BJ) structures, with shared vibrational and spin–orbit terms. CCSD(T) is in a triple-zeta basis, with MP2's correction to quadruple zeta. A member may never have been made. The check that follows covers only the members that are marked as within it. A check on 9 measured activation energies (of β-hydride elimination from alkyls of B, Al and Ga, and of the decay of SiH4, Si2H6 and GeH4) missed its marks, as only 5 gave a saddle in PBE0. With ωB97M-V added for such saddles, 9 of the same cases give one, and ωB97M-V is off by a mean of 10 kJ/mol (6.3%), and most on Si2H6, whose saddle lies under its products. Its changes between like molecules are 83% off, and too few are clear for a verdict. Any complex of the two reactants isn't calculated here. Where a Lewis acid meets a base such as NH3 or H2O, the barrier from their complex can be higher by 100 kJ/mol or more."], "members": [{"member": "Sc(NMe2)3", "note": "The saddle lies below the separate reactants, which first bind to each other. In enthalpy the saddle lies below the separate products, so parting those takes more than this barrier.", "ωB97M-V": -50.5, "PBE0-D3(BJ)": -59.0, "r²SCAN-D4": -58.4, "ωB97M(2)": -52.9, "CCSD(T)": -58.2}, {"member": "Y(NMe2)3", "note": "The saddle lies below the separate reactants, which first bind to each other. In enthalpy the saddle lies below the separate products, so parting those takes more than this barrier.", "ωB97M-V": -55.8, "PBE0-D3(BJ)": -63.9, "r²SCAN-D4": -64.6, "ωB97M(2)": -55.3, "CCSD(T)": -57.9}, {"member": "La(NMe2)3", "note": "The saddle lies below the separate reactants, which first bind to each other. In enthalpy the saddle lies below the separate products, so parting those takes more than this barrier.", "ωB97M-V": -35.2, "PBE0-D3(BJ)": -41.9, "r²SCAN-D4": -41.1, "ωB97M(2)": -35.1, "CCSD(T)": -36.6}, {"member": "Al(NMe2)3", "note": "The saddle lies below the separate reactants, which first bind to each other. In enthalpy the saddle lies below the separate products, so parting those takes more than this barrier.", "ωB97M-V": -24.2, "PBE0-D3(BJ)": -38.0, "r²SCAN-D4": -39.2, "ωB97M(2)": -21.5, "CCSD(T)": -22.4}, {"member": "Ga(NMe2)3", "ωB97M-V": 1.6, "PBE0-D3(BJ)": -9.8, "r²SCAN-D4": -12.2, "ωB97M(2)": 2.6, "CCSD(T)": 1.2}, {"member": "In(NMe2)3", "note": "The saddle lies below the separate reactants, which first bind to each other. In enthalpy the saddle lies below the separate products, so parting those takes more than this barrier.", "ωB97M-V": -20.1, "PBE0-D3(BJ)": -29.4, "r²SCAN-D4": -32.9, "ωB97M(2)": -19.1, "CCSD(T)": -19.8}, {"member": "P(NMe2)3", "ωB97M-V": 186.1, "PBE0-D3(BJ)": 177.3, "r²SCAN-D4": 170.2, "ωB97M(2)": 186.5, "CCSD(T)": 184.8}, {"member": "As(NMe2)3", "ωB97M-V": 133.3, "PBE0-D3(BJ)": 121.6, "r²SCAN-D4": 115.0, "ωB97M(2)": 134.8, "CCSD(T)": 133.6}, {"member": "Sb(NMe2)3", "ωB97M-V": 75.9, "PBE0-D3(BJ)": 62.8, "r²SCAN-D4": 57.5, "ωB97M(2)": 77.0, "CCSD(T)": 74.4}, {"member": "Bi(NMe2)3", "ωB97M-V": 57.3, "PBE0-D3(BJ)": 44.5, "r²SCAN-D4": 39.6, "ωB97M(2)": 58.6, "CCSD(T)": 57.1}], "agreement": {"margin": 4.0, "all methods": {"on_each_member's_sign": {"agree": 9, "disagree": 0, "too_close_to_tell": 1}, "on_each_pair's_order": {"agree": 42, "disagree": 0, "too_close_to_tell": 3}}, "PBE0-D3(BJ) against ωB97M-V": {"on_each_member's_sign": {"agree": 9, "disagree": 0, "too_close_to_tell": 1}, "on_each_pair's_order": {"agree": 44, "disagree": 0, "too_close_to_tell": 1}, "mean_difference": -10.4, "mean_absolute_difference_as_percent_of_the_mean_size": 16.3, "mean_absolute_difference_in_changes_between_members_as_percent_of_their_mean_size": 3.1}, "r²SCAN-D4 against ωB97M-V": {"on_each_member's_sign": {"agree": 9, "disagree": 0, "too_close_to_tell": 1}, "on_each_pair's_order": {"agree": 44, "disagree": 0, "too_close_to_tell": 1}, "mean_difference": -13.4, "mean_absolute_difference_as_percent_of_the_mean_size": 21.0, "mean_absolute_difference_in_changes_between_members_as_percent_of_their_mean_size": 5.6}, "ωB97M(2) against ωB97M-V": {"on_each_member's_sign": {"agree": 9, "disagree": 0, "too_close_to_tell": 1}, "on_each_pair's_order": {"agree": 43, "disagree": 0, "too_close_to_tell": 2}, "mean_difference": 0.72, "mean_absolute_difference_as_percent_of_the_mean_size": 1.9, "mean_absolute_difference_in_changes_between_members_as_percent_of_their_mean_size": 1.4}, "CCSD(T) against ωB97M-V": {"on_each_member's_sign": {"agree": 9, "disagree": 0, "too_close_to_tell": 1}, "on_each_pair's_order": {"agree": 43, "disagree": 0, "too_close_to_tell": 2}, "mean_difference": -1.22, "mean_absolute_difference_as_percent_of_the_mean_size": 2.7, "mean_absolute_difference_in_changes_between_members_as_percent_of_their_mean_size": 2.7}}}]}